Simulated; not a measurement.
{"formula": "AuV2Te6", "space_group": "C2/m", "property": "altermagnetism and spin splitting", "method": {"name": "r²SCAN+rVV10", "program": "dft", "known_error": "Its classing of a given order agreed with a second analysis for all 137 antiferromagnets in our tests, so it is as sure as the calculated order and structure."}, "notes": ["The values leave out spin–orbit coupling.", "The remaining notes are on the crystal's structure and ground state.", "r²SCAN+rVV10 can give a metal moments that are too large, or that the real one lacks, and can choose the wrong order."], "values": {"is_altermagnet": false, "largest_spin_moment_within_a_sphere_μB": 1.87}, "structure": {"cell": {"a": 13.408, "b": 3.95, "c": 9.075, "beta": 97.59}, "sites": [["Au", "2a", 0, 0, 0], ["V", "4i", 0.2991, 0, 0.642], ["Te", "4i", 0.0569, 0, 0.2906], ["Te", "4i", 0.322, 0, 0.9512], ["Te", "4i", 0.3412, 0, 0.3666]], "relaxed_in": "r²SCAN+rVV10", "starting_structure": "a calculated one from the Alexandria database"}, "ground_state": {"method": "r²SCAN+rVV10", "program": "dft", "energy_above_hull_meV_per_atom": 62, "magnetic_order": "antiferromagnetic"}, "notes_on_the_results": {"notes": ["In the calculated order, spins are parallel out to 6.99 Å, and opposed in all of the V–V pairs at 7.08 Å and in none at 7.41 Å. The real crystal's pattern can be another.", "It isn't an altermagnet, since a translation takes one spin's atoms to the other's, which makes the two spins' bands the same at every k-point. None of the orders that were searched is one."]}}